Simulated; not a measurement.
{"formula": "SrMg2RhGa", "space_group": "P4/mmm", "property": "plasma frequency and Fermi velocity", "method": {"name": "r²SCAN", "program": "The DFT code and BoltzTraP2 26.3.1", "known_error": "In our tests on 28 metals, its plasma frequencies missed the measured ones by 13% in the median and were mostly too high, most of all in the magnets Fe and FeSn, at 1.7 and 2.6 times the measured."}, "notes": ["BoltzTraP2 interpolated the bands from 392 irreducible k-points. The sums over the Fermi surface are at 300 K, without spin–orbit coupling. The plasma frequency is Drude's, unscreened. All electrons are taken to have one mean free path λ, which isn't calculated. Correlations that make electrons heavier are left out.", "These are the figures of the magnetic order that is given, and can change much with that order."], "caution": "The crystal's structure or ground state is in some doubt; see the notes after the results.", "values": {"plasma_frequency_eV": 3.46, "rms_fermi_velocity_1e5_m_per_s": 4.91, "resistivity_times_mean_free_path_1e-16_ohm_m2": 22.8, "lowest_plasma_frequency_eV": 3.21, "highest_plasma_frequency_eV": 3.91, "resistivity_times_mean_free_path_along_best_axis_1e-16_ohm_m2": 17.3, "resistivity_times_mean_free_path_along_worst_axis_1e-16_ohm_m2": 27.2, "spin_polarisation_of_current_percent": 12}, "structure": {"cell": {"a": 4.985, "c": 4.828}, "sites": [["Sr", "1a", 0, 0, 0], ["Mg", "2e", 0, 0.5, 0.5], ["Rh", "1d", 0.5, 0.5, 0.5], ["Ga", "1c", 0.5, 0.5, 0]], "relaxed_in": "r²SCAN", "starting_structure": "a calculated one from the Alexandria database"}, "ground_state": {"method": "r²SCAN", "program": "dft", "energy_above_hull_meV_per_atom": 61, "magnetic_order": "ferromagnetic"}, "notes_on_the_results": {"notes": ["The plasma frequency is 3.21 eV in the ab plane and 3.91 along c, with a root mean square of 3.46.", "The resistivity times λ is 27.2 × 10⁻¹⁶ Ω m² in the ab plane and 17.3 along c, with a harmonic mean of 22.8.", "The mean plasma frequency is 2.59 eV for the majority spin and 2.29 eV for the minority spin, which add in squares. In these sums the two spins have 0.32 and 0.13 states per eV and atom, with root-mean-square velocities of 4.39 and 5.97 × 10⁵ m/s. With one relaxation time, the current's spin polarisation is 12%, in favour of the majority spin.", "The remaining notes are on the crystal's structure and ground state.", "DFT often gives a metal weak moments that the real one lacks, so this one's may not be real."]}, "run_times": {"this_property": ["r²SCAN single point with band energies (5 atoms, 686 k-points, bands at 70 k-points, spin-polarised): 19 s on 4 vCPUs (AMD EPYC).", "r²SCAN single point with band energies, 4 runs (5 atoms, 686 k-points, spin-polarised): from 13 s (bands at 168 k-points) to 21 s (bands at 320 k-points) on 16 vCPUs (AMD EPYC), summing to 68 s.", "BoltzTraP2, band interpolation and Boltzmann transport, 3 runs (5 atoms, 7 bands): from 10 s (70 irreducible k-points) to 13 s (392 irreducible k-points) on 4 vCPUs (AMD EPYC), summing to 33 s.", "Together these used 22 vCPU-minutes."]}}